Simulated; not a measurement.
{"formula": "Ba2Cu2VF12", "space_group": "P-1", "property": "relaxed structure and formation energy", "method": {"name": "r²SCAN+U (U = 1 eV on V)", "program": "dft", "known_error": "On oxides and halides with a U in our tests, it missed measured formation enthalpies by 0.03 eV per atom and volumes by 1% on average. Its competing phases and elements may have used one too. Put on one zero, their energies agreed within 0.13 meV per atom in nine of ten, but about one magnetic run in fifty ended in another state."}, "notes": ["The hull is built from a list of measured and predicted phases of these elements, in the same method. Most of those were relaxed by a learned potential and then loosely by DFT, which in a few left the potential's cell as it was.", "The energies of the metals with a U, and of O₂, F₂ and Cl₂, each have a shift that is fitted to measured formation enthalpies.", "In our tests on fluorides of Cr and Co, the method favoured the metal's higher valence by about 0.2 eV per metal atom, which bears on the energy above the hull.", "A label such as F1 counts that element's sites, in the structure's order.", "The formation energy is relative to bcc Ba, fcc Cu, V's fitted energy and F₂'s fitted energy.", "Our list of phases has no other structure of this formula, so none was compared.", "The relaxed crystal is itself among the listed phases, one from the Materials Project.", "Its gap is called direct or indirect in the zone of the magnetic cell, which is twice as large as the crystal's primitive cell and folds its bands.", "r²SCAN+U can choose the wrong magnetic order, or give one to a crystal that really has none."], "caution": "Some of these results are doubtful; see the notes after them.", "structure": {"cell": {"a": 5.306, "b": 7.082, "c": 7.295, "alpha": 65.51, "beta": 69.59, "gamma": 71.58}, "sites": [["Ba", "2i", 0.2242, 0.2902, 0.2869], ["Cu", "2i", 0.4505, 0.7154, 0.3295], ["V", "1a", 0, 0, 0], ["F", "2i", 0.0287, 0.7428, -0.0059], ["F", "2i", 0.0924, 0.8779, 0.2586], ["F", "2i", 0.2308, 0.4498, 0.5655], ["F", "2i", 0.3253, 0.8482, 0.5309], ["F", "2i", 0.3694, 0.9958, 0.8626], ["F", "2i", 0.4635, 0.4149, 0.866]], "relaxed_in": "r²SCAN+U (U = 1 eV on V)", "before_relaxation": {"source": "a calculated one from the Materials Project", "space_group": "P-1", "cell": {"a": 5.416, "b": 7.088, "c": 7.414, "alpha": 66.59, "beta": 70.21, "gamma": 71.68}, "sites": [["Ba", "2i", 0.2226, 0.2919, 0.2814], ["Cu", "2i", 0.4501, 0.7162, 0.3333], ["V", "1a", 0, 0, 0], ["F", "2i", 0.0321, 0.7329, 0.004], ["F", "2i", 0.1008, 0.8944, 0.2536], ["F", "2i", 0.2333, 0.4507, 0.5595], ["F", "2i", 0.3252, 0.8489, 0.534], ["F", "2i", 0.3631, 0.9985, 0.8585], ["F", "2i", 0.4662, 0.4123, 0.8647]]}}, "values": {"formation_energy_eV_per_atom": -3.077, "energy_above_hull_meV_per_atom": 6, "band_gap_eV": 0.95, "gap_is_direct": true, "least_direct_gap_eV": 0.95, "density_g_per_cm3": 4.93, "volume_Å3_per_atom": 13.47, "magnetic_order": "antiferromagnetic", "kind_of_order_is_decided_in_this_method": false, "net_moment_μB_per_formula_unit": 0.0, "dimensions_of_bonding": 3, "is_polar": false, "nearest_neighbours_Å": {"V–F": 1.8, "Cu–F": 1.86, "Ba–F": 2.71}, "neighbours": {"Ba": "12 F at 2.71 to 3.31 Å [distorted BaF₁₂ anticuboctahedron; 1 more F at 3.76 Å]", "Cu": "6 F at 1.86 to 2.27 Å [CuF₆ octahedron, uneven bonds, angles 82 to 101°]", "V": "6 F (2 at 1.80, 2 at 1.86 and 2 at 1.89 Å) [VF₆ octahedron]", "F1": "1 V at 1.80 Å and 2 Ba at 2.93 and 3.11 Å", "F2": "1 V at 1.89 Å, 1 Cu at 2.00 Å (V–F–Cu 130°) and 2 Ba at 3.06 and 3.31 Å", "F3": "2 Cu at 1.93 and 2.27 Å (93° apart) and 2 Ba at 2.72 Å", "F4": "1 Cu at 1.89 Å and 3 Ba (1 at 2.85, 1 at 2.87 and 1 at 3.04 Å)", "F5": "1 V at 1.86 Å, 1 Cu at 2.23 Å (V–F–Cu 124°) and 1 Ba at 2.72 Å", "F6": "1 Cu at 1.86 Å and 2 Ba at 2.71 and 2.75 Å"}, "shortest_distances_of_other_pairs_Å": {"Cu–Cu": 3.06, "Cu–V": 3.54, "Ba–Cu": 3.7}, "lowest_mixture_of_other_formulas": [{"formula": "BaVF6", "space_group": "R-3m", "share_of_atoms": 0.471, "formation_energy_eV_per_atom": -3.564, "structure_is_by_analogy": true}, {"formula": "Ba6Cu11F34", "space_group": "P-1", "share_of_atoms": 0.375, "formation_energy_eV_per_atom": -2.703, "structure_is_from": "the Materials Project"}, {"formula": "Ba2Cu5F14", "space_group": "C2/c", "share_of_atoms": 0.154, "formation_energy_eV_per_atom": -2.541, "structure_is_from": "the Materials Project"}], "energy_above_that_mixture_meV_per_atom": 6}, "notes_on_the_results": {"notes": ["DFT reaches this structure both by itself and after a learned potential has taken the relaxation's first steps. No distortion of lower symmetry was looked for, except any that an order of spins or orbitals brings, so the crystal may be unstable against one.", "Through its 12 F, Ba shares faces with 1 Ba and 2 Cu, edges with 4 Ba, 2 Cu and 1 V, and corners with 2 Ba, 2 Cu and 3 V. Through its 6 F, Cu shares faces with 2 Ba, edges with 2 Ba and 1 Cu, and corners with 2 Ba and 2 V. Through its 6 F, V shares edges with 2 Ba, and corners with 6 Ba and 4 Cu.", "The magnetic order is undecided, since the lowest states are too close to rank with confidence.", "Occupations of the d shells' natural orbitals, out of 1 for each spin, with U = 1 eV on V: V, majority 0.98, 0.31, 0.25, 0.23, 0.19 and minority 0.28, 0.25, 0.17, 0.16, 0.11.", "The electrons with a U may settle in several states, and this is the lowest that a search found in this cell.", "The crystal has moments on Cu, which has no U, and in our tests on such compounds the gap in r²SCAN+U was typically a third of HSE06's."]}, "run_times": {"relaxation_and_ground_state": ["The learned potential PET-OMat, first guess at the structure, which DFT may not use (17 atoms): 9 s on 4 vCPUs (AMD EPYC).", "r²SCAN+U single point, 31 runs: from 9 s (34 atoms, 12 k-points, spin-polarised, light settings) to 51 s (34 atoms, 96 k-points, spin-polarised) on 16 vCPUs (AMD EPYC), summing to 12 min.", "r²SCAN+U search for the lowest filling of the orbitals, 3 runs (spin-polarised, light settings): from 59 s (34 atoms, 6 k-points) to 4.0 min (17 atoms, 12 k-points) on 4 vCPUs (AMD EPYC), summing to 7.1 min.", "r²SCAN+U relaxation, 5 runs (spin-polarised): from 24 s (17 atoms, 96 k-points, 2 steps) to 1.9 min (34 atoms, 96 k-points, 5 steps) on 16 vCPUs (AMD EPYC), summing to 4.5 min.", "r²SCAN+U single point with band energies, 2 runs (34 atoms, 96 k-points, spin-polarised): 60 s (bands at 37 k-points) and 2.0 min (bands at 154 k-points) on 16 vCPUs (AMD EPYC).", "Together these used 5.7 vCPU-hours."]}}